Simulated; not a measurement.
{"formula": "Mg3Ag4Ga", "space_group": "R-3m", "property": "Bader charges", "method": {"name": "r²SCAN, with Bader's analysis of the density", "program": "our DFT code", "known_error": "In our tests on over 100 crystals, our DFT code's and VASP's mean charges of an element differed by 0.01 e in the median, and by about 0.3 e at most, in perchlorates, where our DFT code's match a calculation with all the electrons."}, "notes": ["Sites are numbered by element in the order of the structure's list, and are given only where an element's atoms differ by 0.05 e or more.", "A Bader charge is not an oxidation state: in a salt it's usually smaller, and in an alloy it also counts how the atoms share the space.", "Our own script averages the atoms' charges, and gives any maximum of the density on a bond between two like atoms of a non-metal or metalloid to those atoms.", "Electrons between the atoms, as in an electride, count as an atom's unless the density has a maximum there."], "structure": {"cell": {"a": 4.618, "c": 22.724}, "sites": [["Mg", "3a", 0, 0, 0], ["Mg", "6c", 0, 0, 0.2498], ["Ag", "6c", 0, 0, 0.1259], ["Ag", "6c", 0, 0, 0.3769], ["Ga", "3b", 0, 0, 0.5]], "relaxed_in": "r²SCAN", "starting_structure": "a calculated one, made by putting other elements into a structure from the Materials Project or the Crystallography Open Database and relaxing it with the learned potential PET-OMat"}, "values": {"mean_charges_e": {"Mg": 1.57, "Ag": -1.16, "Ga": -0.05}, "charges_of_unlike_sites_e": {"Ag1": -0.97, "Ag2": -1.36}, "mean_basin_volumes_Å3": {"Mg": 6.1, "Ag": 26.0, "Ga": 17.8}}, "ground_state": {"method": "r²SCAN", "program": "our DFT code", "energy_above_hull_meV_per_atom": 8, "magnetic_order": "none"}, "run_times": {"this_property": ["Our DFT code, r²SCAN single point with Bader charges (8 atoms, 784 k-points): 19 s on 4 vCPUs (AMD EPYC)."]}}